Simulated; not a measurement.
{"formula": "SrZr2F10", "space_group": "C2/c", "property": "refractive index and optical absorption", "method": {"name": "r²SCAN by independent particles, moved to HSE06's gap, without excitons, local fields, phonons or spin–orbit coupling", "program": "dft", "known_error": "In our tests on 54 crystals with direct gaps over 1.2 eV, it missed the refractive index measured below the gap by 3% on average, while Abbe numbers were about a quarter too high, and absorption near the edge was often only half the measured."}, "notes": ["The onsets rest on HSE06's gap, which is too narrow in such halides, and leave out excitons, which lower a real edge and so take back part of that error. In our tests on five, that gap lay from 1.5 eV under the measured edge of absorption to 0.3 above it.", "The remaining notes are on the crystal's structure and ground state.", "The gap of a halide in r²SCAN is typically 25 to 35% too narrow, by our tests."], "values": {"refractive_index_at_long_wavelengths": 1.5, "electronic_permittivity": 2.26, "refractive_index_at_589_nm": 1.51, "refractive_index_at_589_nm_by_polarisation": {"at 6° from a": 1.5, "nearly perpendicular to the ab plane": 1.52, "along b": 1.52}, "birefringence_at_long_wavelengths": 0.018, "birefringence_at_589_nm": 0.019, "abbe_number": 81, "onset_of_direct_absorption_at_1_per_μm_eV": 8.43, "onset_above_band_gap_eV": 0.21, "onset_of_direct_absorption_at_10_per_μm_eV": 9.08, "direct_absorption_at_589_nm_per_μm": 0, "efficiency_of_an_ideal_solar_cell_0.5_μm_thick_by_direct_absorption_percent": 0.0}, "structure": {"cell": {"a": 5.801, "b": 15.696, "c": 8.803, "beta": 106.2}, "sites": [["Sr", "4e", 0, 0.0732, 0.25], ["Zr", "8f", 0.1866, 0.3487, 0.0855], ["F", "4e", 0, 0.3127, 0.25], ["F", "4e", 0, 0.8031, 0.25], ["F", "8f", 0.1325, 0.3634, 0.5693], ["F", "8f", 0.134, 0.2116, 0.0699], ["F", "8f", 0.1906, 0.0595, 0.0293], ["F", "8f", 0.2441, 0.4454, 0.2367]], "relaxed_in": "r²SCAN", "starting_structure": "a guess, made by putting other elements into another crystal's structure, and relaxing or resizing it with learned potentials"}, "ground_state": {"method": "r²SCAN", "program": "dft", "energy_above_hull_meV_per_atom": 26, "magnetic_order": "none"}, "notes_on_the_results": {"notes": ["Every transition is moved up by 1.52 eV, which makes the least direct gap 8.22 eV, as in HSE06. That is also its band gap.", "The transition across r²SCAN's least direct gap, at Γ, is forbidden or nearly so: its Kane energy 2|p|²/m is under 0.01 eV. The first transition at that point whose mean Kane energy is 1 eV or more lies 1.20 eV higher.", "Some polarisation reaches 1 per μm at 8.39 eV, and at 8.79 eV all of them do, a spread of 0.39 eV. The first polarisation lies at 35° from a and the last at 48° from a, 83° apart. In between, the strongest absorption falls back to 2.0 per μm, at 8.56 eV.", "Up to 15 eV, the mean ε₂, smoothed, has peaks of 2.3 at 10.0 eV and 3.4 at 13.1 eV."]}, "run_times": {"this_property": ["HSE06 single point with band energies (26 atoms, 20 k-points, bands at 3 k-points): 35 s on 16 vCPUs (AMD EPYC).", "r²SCAN single point with independent-particle optics, 2 runs (26 atoms, 45 k-points): 39 s (1 k-point for the optics, 90 empty bands) and 14 min (123 empty bands) on 4 vCPUs (AMD EPYC).", "Together these used 67 vCPU-minutes."]}}